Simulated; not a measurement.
{"formula": "CdHClF2", "space_group": "P2_1/m", "property": "spin–orbit splittings at the band edges", "method": {"name": "r²SCAN with spin–orbit coupling", "program": "dft", "known_error": "In our tests on 11 semiconductors with no atom heavier than tellurium, r²SCAN's split-off energies were typically 5% under the measured ones (in Carrier and Wei, arXiv:cond-mat/0403409), while its gaps are usually too narrow, and its spin splittings have had only one test against measurement (Sakano et al., arXiv:1205.3005)."}, "notes": ["The bands, and so the gap, were made self-consistent with spin–orbit coupling, with no atom moved.", "The crystal has an inversion, which with time reversal keeps every level twofold, so no band's spins are split.", "Coordinates of k are in the reciprocal axes of the conventional cell.", "The remaining notes are on the crystal's structure and ground state.", "The gap of a halide in r²SCAN+rVV10 is typically 25 to 35% too narrow, by our tests."], "caution": "The crystal's structure or ground state is in some doubt; see the notes after the results.", "structure": {"cell": {"a": 5.062, "b": 3.921, "c": 6.411, "beta": 104.57}, "sites": [["Cd", "2e", 0.1558, 0.25, 0.2565], ["H", "2e", 0.3847, 0.25, 0.8797], ["Cl", "2e", 0.7281, 0.25, 0.4389], ["F", "2e", 0.109, 0.25, 0.8967], ["F", "2e", 0.5812, 0.25, 0.8819]], "relaxed_in": "r²SCAN+rVV10", "starting_structure": "a calculated one from the Alexandria database"}, "values": {"r²SCAN_gap_without_the_coupling_eV": 3.24, "r²SCAN_gap_with_the_coupling_eV": 3.24, "valence_top_at": "near k = (0.44, 0.38, −0.04)", "conduction_bottom_at": "Γ", "valence_spin_splitting_meV": 0, "valence_spin_splitting_coefficient_α_eV_Å": 0, "conduction_spin_splitting_meV": 0, "conduction_spin_splitting_coefficient_α_eV_Å": 0}, "ground_state": {"method": "r²SCAN+rVV10", "program": "dft", "energy_above_hull_meV_per_atom": 43, "magnetic_order": "none"}, "notes_on_the_results": {"notes": ["Without the coupling, neither edge is a threefold level that lies clear of the other bands, so no split-off energy is given.", "The remaining notes are on the crystal's structure and ground state.", "The crystal's relaxation moved far from the starting structure.", "The crystal's strongest bonds, judged by their lengths, formed layers before its relaxation, and now form a three-dimensional network."]}, "run_times": {"this_property": ["r²SCAN single point, 2 runs (10 atoms): 6 s (72 k-points) and 13 s (288 k-points) on 4 vCPUs (Intel Xeon).", "r²SCAN single point with band energies, 4 runs (10 atoms, 72 k-points): from 5 s (bands at 10 k-points) to 11 s (bands at 161 k-points) on 4 vCPUs (Intel Xeon), summing to 31 s.", "r²SCAN+SOC single point with band energies (10 atoms, 72 k-points, with a search for the band edges over many further k-points): 9 s on 16 vCPUs (Intel Xeon).", "Together these used 5.7 vCPU-minutes."]}}